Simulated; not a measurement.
{"property": "binding of a point defect to a dislocation", "host": "AlAs", "host_structure": "zinc-blende", "dislocation": "perfect 60° dislocation", "burgers_vector": "1/2⟨110⟩, 4.02 Å long", "line": "⟨110⟩", "glide_plane": "{111}", "core": "Al core", "form": "glide set, with a 5/7 ring and a single period (rings as seen along the line)", "defect": "Si in place of As", "series": ["Substitutes for As, and its vacancy, at the perfect 60° dislocation (Al core) in AlAs, by defect", "Si in place of As at the dislocations of AlAs, by dislocation"], "definition": "The defect's energy in the perfect crystal less that at its best place found at the core, each over the same cell without it, so that a positive value means attraction. The defect is defined by the atoms added and removed, and may take any shape. The main value has the Fermi level at the middle of each method's own gap, and on each side the charge that HSE06 makes stable there, among those found. The cores' own bands keep their filling.", "cell": "A periodic cell of 576 atoms, 16.1 Å long along the line, has two straight dislocations of opposite sign. Each lies 20 Å from the nearest other, and the cell was strained to cancel its mean stress, except along the line. They were begun undissociated, and the cell is too small for widely split partials. The two cores are chemically unlike, and can carry opposite charges, which shifts each one's electrostatic potential. One dislocation takes the defect.", "method": "Plane-wave PAW DFT in our DFT code, at 0 K, with no vibrations or spin–orbit coupling. Every run has a cutoff of 330 eV (the middle of its fade, and below the program's default for many elements), with our DFT code's larger frozen core for As, and Gaussian smearing of 0.01 eV. r²SCAN relaxed the structures, at its own lattice. The values in HSE06 and a dielectric-dependent r²SCAN hybrid (12.1% exact exchange, which is 1/ε∞ in r²SCAN) are single points on those. Each supercell's energy follows our DFT code's search for lower electronic states, magnetic ones included. The reference is a perfect supercell of 576 atoms with the same length along the line. Forces are under 0.02 eV/Å, at the k-point (¼, ¼, ¼). Charged cells have Kumagai and Oba's correction, with r²SCAN's static permittivity (a mean of 10.3), and the two cells are aligned by the potential at the atoms farthest from the cores. A charge counts only where our own test finds its carriers bound to the defect, and not spread through the cell or along a core. A carrier that only a hybrid's own relaxation would trap is missed.", "search": "At the core the learned potential PET-MAD made 57 relaxations, from unlike sites and from random leaps. At each charge of the main search another learned potential relaxed 37 starts. DFT relaxed 18 structures: the lowest of those and some sites picked for their strain or bonding, and at other charges its own lowest and some with a bond opened. The perfect crystal was searched likewise, with 3 in DFT.", "known_errors": "This kind of calculation missed its small check against measurements. In Si, r²SCAN binds neutral O 44% and neutral B 90% more strongly than measured, and neutral Au 53% more weakly, though measurements average over sites. A weaker check of sites, mostly against images of nitride alloys, passed with 9 of 10: in eight cases in GaN, AlN and diamond (four from one experiment) r²SCAN puts the solute on the observed side of the core, as its size alone would, and in GaN it picks the dislocation that gathers more Al, but not the one that gathers more Mg. Binding energies in other hosts, and the charge levels, are unchecked. In 15 repeats, a cell with 1.8 times the atoms changed r²SCAN's binding by 0.025 eV (3%) on average, and by up to 0.08 eV (20%) for a charged dopant in GaAs. In 5, a longer line changed it by 0.016 eV (1%) on average. In 29 random cases, two searches from different seeds, one twice as wide and neither with exchanges of atoms, gave main values within 0.05 eV in 25. For a vacancy and an interstitial in SiC they differed by 0.6 and 0.7 eV (19 and 66%). In 6 cases the energy at some charge differed by over 0.1 eV, so the other charges and the levels are less sure. On 67 bindings in 14 semiconductors, r²SCAN in VASP differed by 0.024 eV (2%) on average, and at most by 0.18 eV (43%), for Cu in InP. That leaves out five in which VASP ended in another spin state, and those in which it gave no value. In 58 tests of r²SCAN, PBEsol and RPBE on small cells, these settings gave forces within 0.5% of those at 600 eV with the default cores.", "doubts": ["A charged defect's binding here includes the electrostatic potential of a charged line, which depends on the distance to the other core, and in a real crystal on its screening."], "charge": {"at_the_core": -1, "in_the_perfect_crystal": -1}, "binding_energy_eV": {"r²SCAN": 0.53, "HSE06": 0.54, "dielectric-dependent r²SCAN hybrid": 0.55}, "agreement": "All find attraction. They span 0.02 eV, or 4% of their mean size.", "by_charge": {"+3": {"r²SCAN at the core": "leaves holes in a band", "r²SCAN in the perfect crystal": "not calculated"}, "+1": {"r²SCAN at the core": "5 Al at 2.39–2.80 Å, 0.0 μB", "r²SCAN in the perfect crystal": "leaves holes in a band"}, "0": {"r²SCAN at the core": "5 Al at 2.38–2.76 Å, 1.0 μB", "r²SCAN in the perfect crystal": "4 Al at 2.42–2.47 Å, 1.0 μB", "binding_eV": {"r²SCAN": 0.84}}, "−1": {"r²SCAN at the core": "4 Al at 2.43–2.54 Å, 0.0 μB", "r²SCAN in the perfect crystal": "4 Al at 2.40 Å, 0.0 μB", "binding_eV": {"r²SCAN": 0.53, "HSE06": 0.54}}}, "charge_levels": {"about": "Transitions between the charges that count, in eV above the perfect crystal's valence edge, so with no shallow, hydrogen-like ones. HSE06 has only the charges that r²SCAN makes stable, or nearly so, in or near its gap, at the core or in the crystal. The core's are given only within the window in which the clean core stays neutral, as judged by the clean array's bands and by opening or forming a bond to trap two carriers, with like trials of one.", "r²SCAN": {"crystal's_gap": 1.81, "in_the_perfect_crystal": {"0/−1": 0.19}, "window": [0.4, 1.21], "at_the_core": {"+1/−1": 0.64}, "binding_eV_with_the_Fermi_level_at_the_window's_ends": [1.01, 0.53]}, "HSE06": {"crystal's_gap": 2.09, "in_the_perfect_crystal": {"0/−1": 0.29}, "window": [0.43, 1.48], "at_the_core": {"+1/−1": 0.83}, "binding_eV_with_the_Fermi_level_at_the_window's_ends": [1.35, 0.54]}}, "by_place": {"about": "r²SCAN's binding at each unlike place that it relaxed, with the charge −1 there and in the perfect crystal.", "columns": ["x from the core's middle (Å)", "y", "the clean site's volume (% over the crystal's)", "nearest atoms", "binding (eV)"], "rows": [[0.0, -3.3, 15.1, "4 Al at 2.43–2.54 Å", 0.53], [2.8, -0.2, 0.9, "4 Al at 2.41–2.61 Å", 0.43], [-2.1, -0.3, 1.4, "4 Al at 2.34–2.46 Å", 0.41], [-0.5, 3.0, -5.9, "5 Al at 2.39–2.78 Å", 0.38], [-9.7, 9.5, 0.0, "4 Al at 2.40 Å", 0.05, "between the dislocations"], [2.7, -0.2, 0.9, "5 Al at 2.38–2.83 Å", -0.2]]}, "structures_in_r²SCAN": {"about": "Of the main states. Atoms are given in Å from the guest, with z along the line, and at the core y normal to {111}. The crystal's nearest neighbours are 2.46 Å apart. A Löwdin charge depends on its basis, and suits only a comparison of the two places.", "clean_core": {"period_ang": 4.02, "in_8.03_ang_of_line": {"rings_of_3_4_5_or_7_atoms": {"5": 2, "7": 6}, "atoms_without_their_four_usual_neighbours": {"Al bonded to 1 Al and 2 As": 2, "Al bonded to 1 Al and 3 As": 2}}, "shortest_and_longest_bonds_ang": {"Al–As": [2.38, 2.64], "Al–Al": [2.53, 2.53]}, "least_and_greatest_bond_angle_deg": [92, 141]}, "at_the_core": {"ang_from_the_core's_middle": 3.3, "side": "away from the extra half-plane (stretched)", "clean_site's_Voronoi_volume_percent_over_the_crystal's": 15.1, "clean_site's_neighbours": {"Al": 4}, "electron's_potential_energy_at_the_clean_site_over_the_far_atoms'_eV": -0.41, "nearest_atoms": "4 Al at 2.43–2.54 Å", "ang_off_its_site": 0.03, "host_atoms_that_moved_over_0.3_bonds": 0, "Lowdin_charge_e": -0.39, "moment_added_to_the_cell_muB": 0.0, "charge_correction_eV": 0.06, "atoms": ["Si 0.00 0.00 0.00", "Al -1.38 0.62 1.89", "Al -0.05 -2.51 0.08", "Al -1.36 0.63 -2.01", "Al 2.45 0.62 0.30", "As -0.02 -0.02 -4.02", "As -0.01 -0.03 4.03", "As -2.13 3.04 1.59", "As 3.67 -0.25 -1.69", "As 1.11 -3.50 -1.89", "As -3.76 -0.24 1.89", "As 1.11 -3.49 2.12", "As -2.39 -3.52 0.03", "As -3.74 -0.24 -2.14", "As 3.66 -0.24 2.31"]}, "in_the_perfect_crystal": {"nearest_atoms": "4 Al at 2.40 Å", "ang_off_its_site": 0.0, "host_atoms_that_moved_over_0.3_bonds": 0, "Lowdin_charge_e": -0.43, "moment_added_to_the_cell_muB": 0.0, "charge_correction_eV": 0.07, "atoms": ["Si 0.00 0.00 0.00", "Al -1.13 0.80 -1.96", "Al -1.13 0.80 1.96", "Al 2.26 0.80 0.00", "Al 0.00 -2.40 0.00", "As -0.01 0.01 -4.02", "As -0.01 0.01 4.02", "As 2.33 3.28 0.00", "As 3.49 0.01 -2.00", "As 1.16 -3.29 2.00", "As -2.32 -3.29 0.00", "As -3.48 0.01 -2.02", "As 1.16 -3.29 -2.00", "As -1.17 3.28 -2.02", "As -3.48 0.01 2.02", "As 3.49 0.01 2.01", "As -1.17 3.28 2.02"]}}, "run_times": ["r²SCAN relaxation of the host alone in the dipole's cell, with a search for lower electronic states, in our DFT code (576 atoms): 31 s on one H100.", "a search of a defect's sites and shapes, with the learned potential PET-MAD, 2 runs (576 atoms): 176 to 186 s each on 16 vCPUs (Intel Xeon).", "r²SCAN relaxation of the defect in the dipole's cell, with a search for lower electronic states, in our DFT code, 18 runs (576 atoms): 30 to 230 s each on one H100.", "relaxations with a learned potential, and not DFT, 7 runs (576 atoms): 2 to 11 s each on one shared H100.", "r²SCAN relaxation of the host after the guest has left, in the dipole's cell, with a search for lower electronic states, in our DFT code, 6 runs (576 atoms): 31 to 49 s each on one H100.", "HSE06 single point of the defect in the dipole's cell, with a search for lower electronic states, in our DFT code, 2 runs (576 atoms): 48 to 51 s each on one H100.", "HSE06 single point of the host alone in the dipole's cell, with a search for lower electronic states, in our DFT code (576 atoms): 49 s on one H100.", "r²SCAN relaxation of carriers that the clean core traps, in the dipole's cell, with a search for lower electronic states, in our DFT code, 6 runs (576 atoms): 59 to 169 s each on one H100.", "HSE06 single point of carriers that the clean core traps, in the dipole's cell, with a search for lower electronic states, in our DFT code, 3 runs (576 atoms): 52 to 53 s each on one H100.", "dielectric-dependent r²SCAN hybrid single point of the defect in the dipole's cell, with a search for lower electronic states, in our DFT code (576 atoms): 68 s on one H100.", "dielectric-dependent r²SCAN hybrid single point of the host alone in the dipole's cell, with a search for lower electronic states, in our DFT code (576 atoms): 70 s on one H100.", "r²SCAN relaxation of the host alone in the perfect supercell, with a search for lower electronic states, in our DFT code (576 atoms): 24 s on one H100.", "r²SCAN relaxation of the defect in the perfect supercell, with a search for lower electronic states, in our DFT code, 3 runs (576 atoms): 26 to 108 s each on one H100.", "HSE06 single point of the defect in the perfect supercell, with a search for lower electronic states, in our DFT code, 2 runs (576 atoms): 49 to 60 s each on one H100.", "HSE06 single point of the host alone in the perfect supercell, with a search for lower electronic states, in our DFT code (576 atoms): 50 s on one H100.", "dielectric-dependent r²SCAN hybrid single point of the defect in the perfect supercell, with a search for lower electronic states, in our DFT code (576 atoms): 70 s on one H100.", "dielectric-dependent r²SCAN hybrid single point of the host alone in the perfect supercell, with a search for lower electronic states, in our DFT code (576 atoms): 72 s on one H100."]}